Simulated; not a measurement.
{"formula": "Ti2IrZn5", "space_group": "Pbam", "property": "relaxed structure and formation energy", "method": {"name": "r²SCAN", "program": "dft", "known_error": "On alloys and other crystals with few anions or none in our tests, it missed measured formation enthalpies by 0.05 eV per atom and volumes by 1.5% on average. Its competing phases and elements may have used any of our builds. Put on one zero, their energies agreed within 0.13 meV per atom in nine of ten, but about one magnetic run in fifty ended in another state."}, "notes": ["A learned potential took the relaxation's first steps, and DFT finished it. No distortion of lower symmetry was looked for, except any that an order of spins or orbitals brings, so the crystal may be unstable against one.", "The values with spin–orbit coupling rest on a further run, with no atom moved. All the others leave it out.", "The hull is built from a list of measured and predicted phases of these elements, in the same method. Most of those were relaxed by a learned potential and then loosely by DFT, which in a few left the potential's cell as it was.", "In our tests the cohesive energies of 22 transition metals missed by 0.4 eV per atom on average, and a compound carries its elements' errors in proportion.", "The states at the Fermi level are averaged over about 0.1 eV.", "A label such as Zn1 counts that element's sites, in the structure's order.", "The formation energy is relative to ω-Ti (lower in r²SCAN than its usual form), fcc Ir and hcp Zn.", "Our list of phases has no other structure of this formula, so none was compared."], "values": {"formation_energy_eV_per_atom": -0.317, "energy_above_hull_meV_per_atom": 66, "cohesive_energy_eV_per_atom": 3.3, "band_gap_eV": 0.0, "states_at_fermi_level_per_eV_per_atom": 0.5, "unenhanced_sommerfeld_coefficient_mJ_per_K2_per_mol_of_atoms": 1.17, "density_g_per_cm3": 8.81, "volume_Å3_per_atom": 14.49, "magnetic_order": "none", "formation_energy_with_spin_orbit_eV_per_atom": -0.316, "band_gap_with_spin_orbit_eV": 0.0, "states_at_fermi_level_with_spin_orbit_per_eV_per_atom": 0.49, "dimensions_of_bonding": 3, "is_polar": false, "nearest_neighbours_Å": {"Ti–Ir": 2.59, "Zn–Zn": 2.64}, "neighbours": {"Ti": "2 Ir at 2.59 Å and 10 Zn at 2.72 to 2.86 Å [cuboctahedron]", "Ir": "4 Ti at 2.59 Å and 8 Zn (4 at 2.78, 2 at 2.80 and 2 at 2.82 Å) [cuboctahedron]", "Zn1": "6 Zn (4 at 2.66 and 2 at 2.87 Å), 4 Ti at 2.75 Å and 2 Ir at 2.82 Å [cuboctahedron]", "Zn2": "6 Zn (2 at 2.64, 2 at 2.66 and 2 at 2.72 Å), 2 Ir at 2.78 Å and 4 Ti at 2.79 to 2.86 Å [cuboctahedron]", "Zn3": "7 Zn at 2.64 to 2.87 Å, 4 Ti (2 at 2.72 and 2 at 2.74 Å) and 1 Ir at 2.80 Å [cuboctahedron]"}, "shortest_distances_of_other_pairs_Å": {"Ti–Ti": 3.63, "Ir–Ir": 3.63}, "lowest_mixture_of_other_formulas": [{"formula": "TiZn2", "space_group": "P6_3/mmc", "share_of_atoms": 0.465, "formation_energy_eV_per_atom": -0.29, "structure_is_from": "the Materials Project"}, {"formula": "TiIrZn", "space_group": "P-3m1", "share_of_atoms": 0.285, "formation_energy_eV_per_atom": -0.708, "structure_is_from": "OQMD"}, {"formula": "Ir3Zn22", "space_group": "C2/m", "share_of_atoms": 0.25, "formation_energy_eV_per_atom": -0.185, "structure_is_by_analogy": true}], "energy_above_that_mixture_meV_per_atom": 66}, "structure": {"cell": {"a": 5.64, "b": 11.326, "c": 3.628}, "sites": [["Ti", "4g", 0.2243, 0.1196, 0], ["Ir", "2b", 0, 0, 0.5], ["Zn", "2d", 0, 0.5, 0.5], ["Zn", "4g", 0.2294, 0.3723, 0], ["Zn", "4h", 0.0282, 0.7533, 0.5]], "relaxed_in": "r²SCAN", "before_relaxation": {"source": "a calculated one from the Alexandria database", "space_group": "Pbam", "cell": {"a": 5.706, "b": 11.387, "c": 3.678}, "sites": [["Ti", "4g", 0.2245, 0.1189, 0], ["Ir", "2b", 0, 0, 0.5], ["Zn", "2d", 0, 0.5, 0.5], ["Zn", "4g", 0.2297, 0.3718, 0], ["Zn", "4h", 0.027, 0.7528, 0.5]]}}, "notes_on_the_results": {"notes": ["No lower state came from starting with parallel or opposed spins."]}, "run_times": {"relaxation_and_ground_state": ["The learned potential PET-MAD, first guess at the structure, which DFT may not use (16 atoms): 18 s on 4 vCPUs (AMD EPYC).", "r²SCAN single point, 3 runs (16 atoms): from 10 s (140 k-points, light settings) to 21 s (36 k-points, spin-polarised) on 4 vCPUs (AMD EPYC), summing to 47 s.", "r²SCAN single point, 9 runs: from 8 s (16 atoms, 140 k-points, spin-polarised, light settings) to 31 s (32 atoms, 80 k-points, spin-polarised, light settings) on 16 vCPUs, summing to 2.3 min.", "r²SCAN relaxation (16 atoms, 180 k-points, 6 steps): 16 s on 16 vCPUs (AMD EPYC).", "r²SCAN single point with band energies (16 atoms, 216 k-points, bands at 195 k-points): 14 s on 16 vCPUs (AMD EPYC).", "r²SCAN single point with density of states (16 atoms, 120 k-points, 960-point k-mesh for the density of states): 12 s on 16 vCPUs (AMD EPYC).", "r²SCAN+SOC single point with density of states (16 atoms, 120 k-points, 960-point k-mesh for the density of states): 62 s on 16 vCPUs (AMD EPYC).", "Together these used 69 vCPU-minutes."]}}